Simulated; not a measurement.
{"material": "amorphous SiO₂/largely crystalline HfO₂ with an oxide layer of 75% Sc and 25% V", "family": "dipole layers between amorphous silica and largely crystalline hafnia", "design": {"dopant": "V", "codopant": "Sc", "share": 75}, "added_cations_1e14_per_cm2": {"Sc": 5.44, "V": 1.81}, "method": "Learned potentials made this structure. NEP89 quenched the two films, and PET-MAD relaxed them, and then, with every mass set to 25 u, melted the middle of the stack at 5000 K, held it at 3200 K for 4.5 ps, cooled it to 1400 K in 9 ps and then to 100 K, and relaxed it. r²SCAN at 500 eV (PAW, Γ point, dipole correction) then relaxed it for up to 12 steps, towards 0.12 eV/Å. Atoms tagged 0 stayed where the potentials put them, and those tagged 2 moved as one body. The undoped stacks' and crystalline oxides' values were calculated beforehand in the DFT code, with the same PAW files. A threshold shift is the vacuum step of a blank, which is the same stack with a layer of HfO₂, less this stack's.", "check_against_measurements": "This method missed its check: for six elements, differences between mean shifts were 0.32 V off, where 0.25 was allowed and predicting no change gives 0.44. That supports a large change's direction, and not its size. The other quantities are unchecked. Measured with Sc alone, in other stacks: −0.05 V for a whole film of its oxide, with fixed charge taken out (Adachi et al., ECS Transactions 11(4), 157, 2007). No measured shift was compared for V.", "limits": "There is no silicon channel, gate metal or fixed charge, and the layer was put at the interface by hand. The potentials have no explicit long-range electrostatics. PET-MAD's energies favour large dipoles more than r²SCAN's do, so it probably exaggerates differences between layers. The slab's free faces can set its gap. The melt's height is fixed by an assumed volume for each oxide, which the added thickness mostly repeats.", "note": "This is one small glass. Its step scatters from glass to glass by 0.6 to 1.2 V, depending on the layer, so only the mean of many is a prediction. A state's shares are as the DFT code divides it among the atoms, and another division would give other shares.", "zero_of_the_shifts": "The blank only adds HfO₂ to HfO₂, which should shift nothing, yet its vacuum step lies 0.26 ± 0.05 V from that of the stack with no layer, for an unknown cause. So the zero of these shifts is unsure by about that much, and those from the blank were mostly more negative than the measured ones. This layer's mean shift is negative from the blank and positive from the stack with no layer, so the calculation doesn't show which way it moves a threshold.", "threshold_shift_of_all_cells_V": {"mean": -0.195, "standard_error": 0.083, "cells": 126, "mean_from_the_stack_with_no_layer": 0.074}, "r2SCAN": {"vacuum_step_hafnia_less_silica_eV": -2.414, "slab_gap_eV": 2.125, "highest_filled_state_shares": {"O": 0.96, "Si": 0.03, "Hf": 0.01, "Sc": 0.01, "V": 0.0}, "lowest_empty_state_shares": {"O": 0.29, "Si": 0.0, "Hf": 0.01, "Sc": 0.01, "V": 0.69}, "threshold_shift_V": 0.754, "largest_force_left_eV_per_angstrom": 0.079, "dopants": {"Sc": {"effective_coordination_number": 4.6, "oxygen_bond_angstrom": 2.057, "share_of_its_oxygens_on_Si": 0.21, "share_of_its_oxygens_on_Hf": 0.83}, "V": {"effective_coordination_number": 3.71, "oxygen_bond_angstrom": 1.714, "share_of_its_oxygens_on_Si": 0.29, "share_of_its_oxygens_on_Hf": 0.29}}, "Si_O_Si_bridges": 43, "oxygens_on_one_Si": 10, "O_O_bonds": 0}, "structure_from_the_learned_potentials": {"cell_angstrom": [10.5, 10.5, 29.0], "elements": "O O O O O O Si O O O O Si O Si O O O O O O Si Si O O O Si O O Si Si O O Si O O O Si Si O O O Si O Si O Si O O O O O Si Si Si O O Si Si O Si O Si O Si O O O Si O O O Si O Hf Hf O O Hf O Hf Hf O O Hf O O Hf O O O O O Hf Hf Hf O O O O O O Hf O Hf O O O Hf O Hf O Hf Hf Hf O O Hf O O O O O O Hf O O O O O O O O Hf O O O Hf Hf O O Hf Hf O O O Sc O O V O O O Sc O O O V O O Sc Sc Sc O Sc O O", "tags": "0111001010010010101010111001010000101100101101000110011100100100110111011222112211222222211111112221222212221112211111212111122211211221212221111111111111111111111111", "positions_angstrom": [[5.513, 0.102, 5.526], [9.655, 0.672, 9.827], [9.939, 4.547, 15.7], [6.644, 7.235, 10.092], [1.048, 9.253, 6.289], [4.401, 6.578, 8.414], [4.305, 3.479, 9.641], [0.268, 1.223, 5.485], [8.269, 0.199, 12.072], [9.171, 1.807, 7.471], [7.974, 6.078, 5.357], [4.389, 1.77, 12.172], [6.774, 4.021, 6.335], [9.333, 6.546, 8.098], [5.716, 0.859, 12.418], [2.059, 8.61, 8.603], [6.079, 8.205, 13.678], [5.366, 3.629, 8.416], [9.028, 8.775, 10.642], [2.837, 3.448, 8.976], [5.26, 7.614, 9.337], [8.251, 4.642, 6.135], [4.336, 4.688, 10.746], [5.595, 5.758, 12.633], [3.015, 1.013, 12.608], [6.03, 10.327, 8.54], [4.247, 4.987, 6.372], [6.552, 0.267, 10.002], [10.263, 1.562, 8.623], [2.576, 8.568, 10.151], [8.074, 7.434, 7.544], [4.642, 2.486, 6.118], [9.298, 1.867, 5.851], [9.106, 3.44, 5.413], [0.416, 10.439, 11.989], [2.879, 0.58, 6.025], [6.984, 0.942, 11.409], [10.376, 3.058, 15.182], [4.71, 0.629, 7.999], [7.489, 8.835, 5.43], [1.465, 2.808, 15.468], [4.408, 0.924, 6.409], [1.714, 7.661, 11.128], [1.834, 0.644, 11.523], [7.22, 0.104, 7.486], [4.382, 4.745, 12.369], [5.75, 8.758, 8.303], [9.016, 5.047, 7.524], [2.831, 7.26, 6.469], [1.524, 2.062, 10.868], [2.538, 10.139, 10.511], [1.318, 0.357, 6.405], [1.547, 7.996, 7.196], [1.473, 3.399, 9.936], [1.288, 4.668, 10.854], [7.951, 6.992, 12.22], [7.268, 7.373, 6.11], [4.265, 6.544, 6.792], [7.566, 2.485, 11.348], [5.257, 3.793, 6.804], [1.049, 0.831, 7.942], [6.696, 6.775, 13.234], [5.643, 7.14, 6.15], [7.098, 10.354, 5.874], [4.493, 2.144, 10.575], [4.16, 8.175, 10.365], [0.276, 7.023, 7.478], [9.529, 10.229, 11.141], [3.056, 5.206, 13.204], [0.184, 3.071, 9.025], [8.124, 0.929, 5.213], [8.174, 7.383, 10.66], [0.373, 0.368, 18.143], [0.458, 1.884, 23.357], [0.459, 7.139, 23.355], [5.711, 3.037, 23.778], [9.611, 8.068, 20.008], [4.769, 1.447, 16.616], [9.212, 8.289, 23.78], [9.209, 9.724, 22.251], [3.699, 0.342, 19.527], [4.052, 5.701, 18.138], [2.204, 8.287, 23.781], [7.458, 7.14, 23.36], [7.458, 0.635, 21.77], [3.958, 0.635, 21.768], [2.209, 4.473, 22.258], [5.709, 8.288, 23.787], [9.209, 5.846, 23.728], [5.369, 4.674, 20.133], [2.625, 2.105, 19.425], [9.126, 4.95, 19.972], [0.254, 6.596, 15.811], [9.252, 4.016, 17.784], [6.212, 8.868, 18.436], [6.462, 2.571, 16.206], [7.462, 3.361, 21.964], [3.959, 5.886, 21.773], [0.462, 5.878, 21.775], [5.844, 10.291, 16.962], [0.46, 3.352, 21.966], [3.958, 7.137, 23.359], [5.706, 0.597, 23.725], [2.208, 9.722, 22.25], [2.476, 4.667, 20.14], [0.458, 8.602, 21.957], [2.211, 5.844, 23.729], [5.71, 4.477, 22.254], [4.158, 8.438, 18.577], [1.613, 1.949, 17.652], [3.471, 3.11, 17.043], [5.708, 9.725, 22.256], [9.212, 4.475, 22.257], [8.158, 6.785, 19.982], [2.018, 7.108, 19.299], [4.52, 0.616, 14.908], [4.199, 6.652, 19.869], [5.581, 10.129, 20.089], [2.207, 3.034, 23.786], [5.011, 4.569, 15.333], [3.959, 3.36, 21.969], [2.175, 5.743, 16.193], [0.633, 3.608, 18.342], [3.013, 7.357, 17.155], [9.656, 2.226, 16.413], [9.208, 0.594, 23.724], [3.96, 8.608, 21.97], [0.458, 0.628, 21.772], [5.197, 1.979, 18.917], [6.007, 7.878, 16.499], [7.458, 5.887, 21.776], [3.161, 0.493, 17.542], [7.684, 6.842, 16.347], [9.209, 3.036, 23.783], [5.707, 5.846, 23.728], [9.927, 5.96, 17.798], [7.459, 1.891, 23.353], [3.956, 3.728, 19.047], [7.458, 8.609, 21.969], [2.207, 0.592, 23.722], [3.958, 1.887, 23.354], [5.158, 9.209, 15.133], [2.176, 9.752, 20.132], [7.751, 7.555, 18.221], [9.161, 6.483, 9.717], [9.016, 0.76, 17.678], [7.458, 4.826, 16.883], [1.16, 8.093, 17.069], [8.494, 3.238, 12.694], [9.036, 4.605, 12.159], [4.534, 3.2, 12.955], [7.272, 3.489, 13.918], [2.95, 4.297, 15.191], [9.861, 2.595, 13.723], [6.074, 7.384, 19.997], [7.204, 5.977, 14.575], [6.583, 4.078, 15.446], [0.564, 6.417, 13.931], [8.353, 2.35, 18.727], [0.734, 5.513, 19.535], [1.391, 6.077, 12.199], [0.769, 8.778, 19.02], [7.78, 10.246, 18.829], [6.949, 1.307, 19.789], [9.176, 7.824, 15.682], [3.537, 8.277, 15.502]]}, "structure_after_r2SCAN": {"cell_angstrom": [10.5, 10.5, 29.0], "elements": "O O O O O O Si O O O O Si O Si O O O O O O Si Si O O O Si O O Si Si O O Si O O O Si Si O O O Si O Si O Si O O O O O Si Si Si O O Si Si O Si O Si O Si O O O Si O O O Si O Hf Hf O O Hf O Hf Hf O O Hf O O Hf O O O O O Hf Hf Hf O O O O O O Hf O Hf O O O Hf O Hf O Hf Hf Hf O O Hf O O O O O O Hf O O O O O O O O Hf O O O Hf Hf O O Hf Hf O O O Sc O O V O O O Sc O O O V O O Sc Sc Sc O Sc O O", "tags": "0111001010010010101010111001010000101100101101000110011100100100110111011222112211222222211111112221222212221112211111212111122211211221212221111111111111111111111111", "positions_angstrom": [[5.513, 0.102, 5.526], [9.673, 0.686, 9.835], [10.099, 4.699, 15.633], [6.643, 7.253, 10.104], [1.048, 9.253, 6.289], [4.401, 6.578, 8.414], [4.308, 3.471, 9.63], [0.268, 1.223, 5.485], [8.324, 0.24, 12.072], [9.171, 1.807, 7.471], [7.974, 6.078, 5.357], [4.44, 1.777, 12.172], [6.774, 4.021, 6.335], [9.333, 6.546, 8.098], [5.783, 0.886, 12.405], [2.059, 8.61, 8.603], [6.134, 8.233, 13.582], [5.366, 3.629, 8.416], [9.05, 8.803, 10.626], [2.837, 3.448, 8.976], [5.257, 7.623, 9.336], [8.251, 4.642, 6.135], [4.365, 4.694, 10.717], [5.681, 5.757, 12.573], [3.076, 0.992, 12.59], [6.03, 10.327, 8.54], [4.247, 4.987, 6.372], [6.573, 0.246, 10.003], [10.263, 1.562, 8.623], [2.594, 8.662, 10.13], [8.074, 7.434, 7.544], [4.642, 2.486, 6.118], [9.298, 1.867, 5.851], [9.106, 3.44, 5.413], [0.468, 10.463, 11.976], [2.879, 0.58, 6.025], [7.035, 0.954, 11.378], [10.494, 3.205, 15.096], [4.71, 0.629, 7.999], [7.489, 8.835, 5.43], [1.578, 2.922, 15.395], [4.408, 0.924, 6.409], [1.722, 7.816, 11.15], [1.872, 0.701, 11.509], [7.22, 0.104, 7.486], [4.458, 4.757, 12.329], [5.75, 8.758, 8.303], [9.016, 5.047, 7.524], [2.831, 7.26, 6.469], [1.553, 2.173, 10.977], [2.548, 10.253, 10.418], [1.318, 0.357, 6.405], [1.547, 7.996, 7.196], [1.482, 3.437, 9.942], [1.318, 4.768, 10.779], [8.025, 7.014, 12.189], [7.268, 7.373, 6.11], [4.265, 6.544, 6.792], [7.6, 2.5, 11.276], [5.257, 3.793, 6.804], [1.049, 0.831, 7.942], [6.755, 6.799, 13.17], [5.643, 7.14, 6.15], [7.098, 10.354, 5.874], [4.52, 2.151, 10.575], [4.165, 8.229, 10.352], [0.276, 7.023, 7.478], [9.576, 10.239, 11.143], [3.145, 5.267, 13.151], [0.187, 3.059, 9.064], [8.124, 0.929, 5.213], [8.191, 7.413, 10.632], [0.536, 0.502, 18.038], [0.666, 2.017, 23.227], [0.666, 7.272, 23.225], [5.919, 3.17, 23.648], [9.757, 8.262, 19.908], [4.932, 1.568, 16.487], [9.42, 8.421, 23.65], [9.417, 9.857, 22.121], [3.894, 0.473, 19.4], [4.241, 5.82, 18.02], [2.411, 8.419, 23.651], [7.666, 7.273, 23.23], [7.666, 0.768, 21.64], [4.165, 0.767, 21.638], [2.416, 4.606, 22.128], [5.917, 8.421, 23.658], [9.417, 5.979, 23.599], [5.575, 4.798, 20.007], [2.814, 2.24, 19.328], [9.33, 5.062, 19.874], [0.404, 6.731, 15.726], [9.405, 4.145, 17.723], [6.384, 8.989, 18.303], [6.652, 2.654, 16.148], [7.67, 3.494, 21.834], [4.166, 6.019, 21.643], [0.669, 6.01, 21.646], [5.944, 10.394, 16.841], [0.668, 3.484, 21.836], [4.166, 7.27, 23.23], [5.913, 0.73, 23.595], [2.415, 9.855, 22.12], [2.691, 4.811, 20.014], [0.666, 8.734, 21.827], [2.419, 5.977, 23.6], [5.918, 4.61, 22.124], [4.335, 8.552, 18.472], [1.789, 2.077, 17.565], [3.618, 3.228, 16.938], [5.916, 9.858, 22.126], [9.42, 4.608, 22.127], [8.361, 6.918, 19.83], [2.192, 7.243, 19.172], [4.647, 0.744, 14.795], [4.396, 6.776, 19.745], [5.775, 10.25, 19.969], [2.414, 3.166, 23.656], [5.15, 4.623, 15.258], [4.167, 3.493, 21.839], [2.33, 5.868, 16.116], [0.81, 3.746, 18.231], [3.158, 7.479, 17.062], [9.741, 2.387, 16.309], [9.415, 0.727, 23.594], [4.167, 8.741, 21.841], [0.666, 0.76, 21.642], [5.38, 2.102, 18.806], [6.158, 8.0, 16.382], [7.665, 6.02, 21.646], [3.316, 0.624, 17.437], [7.808, 6.934, 16.24], [9.417, 3.169, 23.653], [5.914, 5.979, 23.598], [10.088, 6.104, 17.748], [7.667, 2.024, 23.223], [4.153, 3.852, 18.927], [7.665, 8.741, 21.839], [2.415, 0.725, 23.592], [4.165, 2.02, 23.224], [5.281, 9.322, 15.019], [2.373, 9.887, 20.011], [7.932, 7.694, 18.088], [9.174, 6.501, 9.71], [9.19, 0.911, 17.56], [7.616, 4.923, 16.809], [1.312, 8.24, 16.965], [8.575, 3.266, 12.582], [9.05, 4.636, 12.002], [4.57, 3.22, 12.944], [7.377, 3.541, 13.83], [3.076, 4.388, 15.124], [9.976, 2.746, 13.638], [6.273, 7.505, 19.875], [7.292, 6.017, 14.507], [6.732, 4.161, 15.362], [0.704, 6.506, 13.856], [8.559, 2.469, 18.669], [0.935, 5.629, 19.407], [1.497, 6.168, 12.126], [0.946, 8.934, 18.909], [7.924, 10.393, 18.652], [7.129, 1.435, 19.669], [9.294, 7.892, 15.553], [3.661, 8.432, 15.423]]}, "run_times": ["melt and quench of 2 cells with the learned potential PET-MAD, 64 runs (166 atoms): 2,687 to 6,491 s each on 4 vCPUs (AMD EPYC, Intel Xeon).", "r²SCAN relaxation, 128 runs (166 atoms): 112 to 1,077 s each on 16 vCPUs (AMD EPYC, Intel Xeon).", "HSE06 single point, 4 runs (166 atoms): 555 to 1,062 s each on 16 vCPUs (AMD EPYC, Intel Xeon)."]}